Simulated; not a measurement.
{"formula": "Er3CuSnS7", "space_group": "P6_3", "property": "surface energy and band edges", "of": {"face": "(1 0 -1 0)", "termination": "S, with S at 0.31 Å and Er at 0.98 Å beneath it as cut"}, "method": {"name": "r²SCAN on a slab, with HSE06 for the band edges that are marked so", "program": "our DFT code", "known_error": "In our tests on ten faces, ionisation energies were on average 0.4 eV off in HSE06 and 0.8 in r²SCAN, and up to 1.1 and 1.7 too low (MgO), and seven faces' affinities 0.3 and 0.4 eV off on average, and up to 0.9 and 1.2; the surface energy is untested."}, "notes": ["The cut breaks 13.3 Er–S (2.81 to 3.16 Å) bonds per nm², for the two new faces together.", "The band edges leave out the 4f levels of Er, which may really lie in the gap and set the ionisation energy or the affinity.", "The slab is bare and stoichiometric. A learned potential (PET-OMat) chose its cut and starting positions, from which r²SCAN relaxed it, with its middle held. A reconstruction may have been missed.", "The values leave out spin–orbit coupling.", "The remaining notes are on the crystal's structure and ground state.", "Er is calculated as trivalent, with its 4f electrons held in the core, so their moment and levels are left out. Its PAW file is pslibrary's, regenerated with an added f projector that was set by agreement with VASP.", "r²SCAN puts Cu's and Ag's filled d levels too high, so such a compound's gap is typically 0.6 to 1.1 eV too narrow, and can close.", "The ground state's values with spin–orbit coupling are our DFT code's without it, plus the changes that VASP finds in r²SCAN, since our DFT code can't add it with our PAW files that hold 4f electrons in the core."], "structure": {"cell": {"a": 9.634, "c": 6.234}, "sites": [["Er", "6c", 0.1553, 0.3604, 0], ["Cu", "2a", 0, 0, 0.1217], ["Sn", "2b", "1/3", "2/3", 0.4358], ["S", "2b", "1/3", "2/3", 0.8182], ["S", "6c", 0.0817, 0.5592, 0.2521], ["S", "6c", 0.1191, 0.2628, 0.5859]], "relaxed_in": "r²SCAN", "starting_structure": "a calculated one from the Materials Project", "slab": {"atoms": 72, "thickness_A": 25.0, "surface_cell": {"a": 6.23, "b": 9.63, "gamma": 90.0}}}, "values": {"surface_energy_J_per_m2": 0.58, "ionisation_energy_eV": 5.75, "electron_affinity_eV": 3.96, "ionisation_energy_hse06_eV": 6.2, "electron_affinity_hse06_eV": 3.72, "gap_at_face_eV": 1.79, "tensile_surface_stress_averaged_over_directions_N_per_m": 1.2, "outer_atoms_move_out_from_slab_middle_A": {"S": -0.21}}, "ground_state": {"method": "r²SCAN", "program": "our DFT code", "energy_above_hull_meV_per_atom": 31, "magnetic_order_without_4f_moments": "none"}, "notes_on_the_results": {"notes": ["Another cut of this face gives 0.59 J/m²."]}, "run_times": {"this_property": ["The learned potential PET-OMat, first guess at the structure, which DFT may not use (24 atoms): 11 s on 4 vCPUs (AMD EPYC).", "The learned potential PET-OMat, screening and relaxations of candidate slabs, 5 runs (at most 128 atoms): from 76 s (1 face) to 7.6 min (13 faces) on 16 vCPUs (AMD EPYC), summing to 17 min.", "Our DFT code, r²SCAN relaxation in a fixed cell, 8 runs (cell with vacuum): from 34 s (48 atoms, 6 k-points, 5 steps) to 7.3 min (120 atoms, 3 k-points, 11 steps) on 16 vCPUs (Intel Xeon), summing to 17 min.", "Our DFT code, r²SCAN single point, 22 runs: from 23 s (72 atoms, 2 k-points, cell with vacuum) to 60 min (120 atoms, 25 k-points, cell with vacuum) on 16 vCPUs (Intel Xeon), summing to 2.6 h.", "Our DFT code, r²SCAN single point, 6 runs: from 47 s (24 atoms, 28 k-points) to 89 s (24 atoms, 30 k-points) on 4 vCPUs (Intel Xeon), summing to 6.2 min.", "Our DFT code, r²SCAN single point with band energies, 4 runs (bands at 14 k-points, cell with vacuum): from 2.2 min (72 atoms, 12 k-points) to 5.8 min (120 atoms, 8 k-points) on 16 vCPUs (Intel Xeon), summing to 16 min.", "Our DFT code, r²SCAN single point with band energies (24 atoms, 36 k-points, bands at 1 k-point): 51 s on 4 vCPUs (Intel Xeon).", "Our DFT code, HSE06 single point with band energies (24 atoms, 36 k-points, bands at 2 k-points): 4.9 min on 16 vCPUs (Intel Xeon).", "Our DFT code, HSE06 single point, 4 runs (cell with vacuum): from 35 min (48 atoms, 4 k-points) to 55 min (72 atoms, 2 k-points) on 16 vCPUs (Intel Xeon), summing to 2.8 h.", "Together these used 101 vCPU-hours.", "These runs were for 8 cuts of its faces together."]}}